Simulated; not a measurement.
{"formula": "C10H10O4S2", "space_group": "P-1", "property": "electric field gradients and quadrupole couplings", "method": {"name": "r²SCAN+rVV10", "program": "dft", "known_error": "In our tests on 74 crystals, 83 quadrupole couplings of various elements lay typically 10% from the measured ones, and within 25% four times in five, though small ones can be far off."}, "notes": ["The gradients are for atoms at rest. Vzz is the tensor's principal value of largest size. A coupling is the size of eQVzz/h, for the isotope's tabulated quadrupole moment Q (Stone, IAEA, INDC(NDS)-0833, 2021). A site's number counts its element's sites in the structure's order.", "Our tests had no ²H. Where water or a CH₃, NH₃ or NH₄ group turns, a measured coupling is an average, and can be far smaller.", "The remaining notes are on the crystal's structure and ground state.", "In a crystal of molecules, the gap in r²SCAN+rVV10 was typically 35 to 45% narrower than by G₀W₀ in our tests."], "structure": {"cell": {"a": 5.42, "b": 6.738, "c": 7.354, "alpha": 82.79, "beta": 72.17, "gamma": 78.18}, "sites": [["C", "2i", 0.0589, 0.3037, 0.0829], ["C", "2i", 0.0824, 0.2346, 0.6051], ["C", "2i", 0.1452, 0.0221, 0.6889], ["C", "2i", 0.2009, 0.5928, 0.8751], ["C", "2i", 0.2583, 0.3986, 0.957], ["H", "2i", 0.2311, 0.4595, 0.4664], ["H", "2i", 0.2552, 0.924, 0.572], ["H", "2i", 0.2703, 0.0199, 0.7814], ["H", "2i", 0.3604, 0.6611, 0.778], ["H", "2i", 0.4609, 0.32, 0.9204], ["O", "2i", 0.1454, 0.6798, 0.3816], ["O", "2i", 0.29, 0.3167, 0.5182], ["S", "2i", 0.1616, 0.0583, 0.1773]], "relaxed_in": "r²SCAN+rVV10", "starting_structure": "a measured one from the Crystallography Open Database"}, "values": {"sites": {"C1": {"Vzz_1e21_V_per_m2": -2.52, "asymmetry": 0.19}, "C2": {"Vzz_1e21_V_per_m2": 3.93, "asymmetry": 0.69}, "C3": {"Vzz_1e21_V_per_m2": 2.28, "asymmetry": 0.51}, "C4": {"Vzz_1e21_V_per_m2": 2.38, "asymmetry": 0.2}, "C5": {"Vzz_1e21_V_per_m2": 2.51, "asymmetry": 0.19}, "H1": {"Vzz_1e21_V_per_m2": 2.25, "asymmetry": 0.17, "isotope": "2H", "quadrupole_coupling_size_MHz": 0.156, "highest_NQR_line_MHz": 0.123}, "H2": {"Vzz_1e21_V_per_m2": 2.61, "asymmetry": 0.04, "isotope": "2H", "quadrupole_coupling_size_MHz": 0.181, "highest_NQR_line_MHz": 0.137}, "H3": {"Vzz_1e21_V_per_m2": 2.65, "asymmetry": 0.03, "isotope": "2H", "quadrupole_coupling_size_MHz": 0.183, "highest_NQR_line_MHz": 0.139}, "H4": {"Vzz_1e21_V_per_m2": 2.88, "asymmetry": 0.08, "isotope": "2H", "quadrupole_coupling_size_MHz": 0.199, "highest_NQR_line_MHz": 0.153}, "H5": {"Vzz_1e21_V_per_m2": 2.8, "asymmetry": 0.08, "isotope": "2H", "quadrupole_coupling_size_MHz": 0.194, "highest_NQR_line_MHz": 0.149}, "O1": {"Vzz_1e21_V_per_m2": -13.2, "asymmetry": 0.33, "Vzz_axis": "at 87° to its shortest bond (to C)", "isotope": "17O", "quadrupole_coupling_size_MHz": 8.19, "highest_NQR_line_MHz": 2.41}, "O2": {"Vzz_1e21_V_per_m2": 12.4, "asymmetry": 0.22, "Vzz_axis": "at 47° to the line to its nearest atom, an H", "isotope": "17O", "quadrupole_coupling_size_MHz": 7.7, "highest_NQR_line_MHz": 2.29}, "S": {"Vzz_1e21_V_per_m2": -24.4, "asymmetry": 0.74, "isotope": "33S", "quadrupole_coupling_size_MHz": 40.9, "highest_NQR_line_MHz": 22.2}}}, "ground_state": {"method": "r²SCAN+rVV10", "program": "dft", "energy_above_hull_meV_per_atom": 164, "magnetic_order": "none"}, "notes_on_the_results": {"notes": ["By Löwdin's projections, O1's p orbital along the axis of Vzz holds 1.80 electrons, and the two across it 1.49 each on average; O2's p orbital along the axis of Vzz holds 1.36 electrons, and the two across it 1.73 each on average. These counts move charge from anions to cations, so they compare only between sites with like neighbours, and to about 0.03 electron. In our tests such counts followed large changes of a gradient, but not always those of about 10%.", "The remaining notes are on the crystal's structure and ground state.", "Its volume ends 7% smaller than in the measured structure from which it began. The calculation leaves out thermal and zero-point expansion."]}, "run_times": {"this_property": ["r²SCAN+rVV10 single point with electric field gradients (26 atoms, 168 k-points): 11 s on 16 vCPUs (AMD EPYC).", "r²SCAN+rVV10 single point (26 atoms, 168 k-points): 12 s on 16 vCPUs (AMD EPYC).", "Together these used 6.1 vCPU-minutes."]}}